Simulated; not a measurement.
{"formula": "CaMn2F10", "space_group": "C2", "property": "piezoelectric response", "method": {"name": "r²SCAN+U (U = 1.7 eV on Mn), from the Berry phases and stresses of strained cells, the Born charges and the vibrations at Γ, at 0 K", "program": "dft", "known_error": "In our tests of r²SCAN on three crystals like wurtzite, d₃₃ was 2 to 20% from the measured one, and a soft crystal's coefficients, or those whose electrons' and atoms' parts largely cancel, can be much further off; none of those tests was on a magnet."}, "notes": ["The remaining notes are on the crystal's structure and ground state.", "In our tests on five chlorides and bromides, the gap in r²SCAN with a U was up to 1.5 eV too narrow. We have tested no fluoride, whose gap may be several eV too narrow.", "r²SCAN+U can choose the wrong magnetic order, or give one to a crystal that really has none."], "caution": "The crystal's structure or ground state is in some doubt; see the notes after the results.", "structure": {"cell": {"a": 8.849, "b": 6.466, "c": 7.251, "beta": 115.26}, "sites": [["Ca", "2a", 0, 0, 0], ["Mn", "4c", 0.0044, 0.462, 0.2548], ["F", "2a", 0, 0.3879, 0], ["F", "2b", 0, 0.5321, 0.5], ["F", "4c", 0.0241, 0.1902, 0.7284], ["F", "4c", 0.0261, 0.7312, 0.2094], ["F", "4c", 0.219, 0.4306, 0.3701], ["F", "4c", 0.2219, 0.4958, 0.8725]], "relaxed_in": "r²SCAN+U (U = 1.7 eV on Mn)", "starting_structure": "a calculated one from the Materials Project"}, "values": {"largest_longitudinal_e_C_per_m2": null, "largest_longitudinal_d_pC_per_N": null, "largest_shear_d_pC_per_N": null, "size_of_hydrostatic_d_pC_per_N": null, "largest_longitudinal_g_mV_m_per_N": null, "largest_thickness_coupling_k2_percent": null, "largest_shear_thickness_coupling_k2_percent": null, "largest_clamped_film_e31f_C_per_m2": null, "largest_harvesting_figure_GPa": null, "e_C_per_m2": null, "d_pC_per_N": null}, "ground_state": {"method": "r²SCAN+U", "program": "dft", "energy_above_hull_meV_per_atom": 52, "magnetic_order": "antiferromagnetic", "kind_of_order_is_decided_in_this_method": false}, "notes_on_the_results": {"notes": ["No reliable coefficients were found. A vibration at Γ is imaginary, at 48i cm⁻¹, so in r²SCAN+U the crystal would distort, unless zero-point motion or heat holds it. The response to a strain is given only at a minimum. That vibration's kinetic energy is 100% F. Moving the atoms along the vibration at 48i cm⁻¹ would lower the space group to P1.", "The remaining notes are on the crystal's structure and ground state.", "The crystal lies 52 meV per atom above another structure of this formula, one built by analogy with a form of CaFe₂F₁₀, in space group Pban.", "The magnetic order is undecided, since the lowest states are too close to rank with confidence.", "The gap depends on the order: in r²SCAN+U and on the same k-points, another state, with a net moment of 6.0 μB per formula unit, has a gap that is 0.60 eV narrower."]}, "run_times": {"this_property": ["r²SCAN+U finite-difference Γ-point phonons with their ground state (13 atoms, 72 k-points, spin-polarised): 4.6 min on 16 vCPUs (AMD EPYC).", "r²SCAN+U single point with Berry-phase polarisation, 40 runs (13 atoms, 144 k-points, spin-polarised): 11 to 50 s each on 16 vCPUs, summing to 13 min.", "HSE06 single point (13 atoms, 30 k-points, spin-polarised): 25 s on 16 vCPUs (AMD EPYC).", "HSE06 DFPT permittivity and Born charges with their ground state (13 atoms, 30 k-points, further k-points of its own for the field's response, spin-polarised): 4.3 min on 32 vCPUs (Intel Xeon).", "Together these used 7.0 vCPU-hours."]}}